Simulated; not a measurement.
{"formula": "Zn(NH3)CO3", "space_group": "Pna2_1", "property": "a calculation that gave no result", "of": {"calculation": "a switching path"}, "method": {"name": "a switching path, for the crystal as relaxed in r²SCAN+rVV10", "program": "The DFT code for the ground state"}, "notes": ["The remaining notes are on the crystal's structure and ground state.", "The gap in r²SCAN+rVV10 is typically 20 to 30% too narrow, by our tests."], "structure": {"cell": {"a": 9.197, "b": 7.544, "c": 5.256}, "sites": [["Zn", "4a", 0.1426, 0.1825, 0], ["C", "4a", 0.122, 0.8616, 0.2578], ["O", "4a", 0.0148, 0.1065, 0.7241], ["O", "4a", 0.1606, 0.7188, 0.3731], ["O", "4a", 0.218, 0.9687, 0.1745], ["N", "4a", 0.0607, 0.3455, 0.2605], ["H", "4a", 0.0446, 0.6304, 0.7112], ["H", "4a", 0.0612, 0.2818, 0.4321], ["H", "4a", 0.11, 0.4654, 0.2861]], "relaxed_in": "r²SCAN+rVV10", "starting_structure": "a calculated one from the Materials Project"}, "ground_state": {"method": "r²SCAN+rVV10", "program": "dft", "energy_above_hull_meV_per_atom": 3, "magnetic_order": "none"}, "notes_on_the_results": {"notes": ["The polarisation would be the change from a reference, a non-polar structure halfway to the reversed crystal, and each one that DFT was given couldn't be relaxed, or changed too far as it relaxed. The search found only far references, which take a large shear, or a shift of over 1.2 Å for some atom or 0.56 Å as a root mean square. A real crystal may well not switch by so long a route."]}, "run_times": {"this_calculation": ["r²SCAN+rVV10 relaxation, 3 runs (36 atoms): from 11 s (32 k-points, 3 steps) to 53 s (24 k-points, 31 steps) on 16 vCPUs (AMD EPYC), summing to 80 s."]}}